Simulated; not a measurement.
{"formula": "Mg2FeRh4Sn", "space_group": "P4/mmm", "property": "band gap", "method": {"name": "HSE06, without phonons or spin–orbit coupling", "program": "dft", "known_error": "In our tests HSE06 closed several narrow gaps, of up to 0.3 eV, and an optical one of 0.75 eV. A zero can also be false where the real crystal has a lower symmetry."}, "notes": ["The remaining notes are on the crystal's structure and ground state.", "r²SCAN puts the magnetic metals Cr, Fe and Co too low in energy beside many of their compounds, so one that has been made can seem unstable, most of all where that element is among its competing phases.", "r²SCAN can give a metal moments that are too large, or that the real one lacks, and can choose the wrong order."], "values": {"band_gap_eV": 0.0}, "structure": {"cell": {"a": 4.359, "c": 6.186}, "sites": [["Mg", "1a", 0, 0, 0], ["Mg", "1d", 0.5, 0.5, 0.5], ["Fe", "1b", 0, 0, 0.5], ["Rh", "4i", 0, 0.5, 0.2581], ["Sn", "1c", 0.5, 0.5, 0]], "relaxed_in": "r²SCAN", "starting_structure": "a calculated one from the Open Quantum Materials Database"}, "ground_state": {"method": "r²SCAN", "program": "dft", "energy_above_hull_meV_per_atom": 24, "band_gap_eV": 0.0, "band_gap_with_spin_orbit_eV": 0.0, "magnetic_order": "ferromagnetic"}, "notes_on_the_results": {"notes": ["Neither spin has a gap at the Fermi level in HSE06."]}, "run_times": {"this_property": ["HSE06 single point with band energies (8 atoms, 108 k-points, bands at 9 k-points, spin-polarised): 33 s on 16 vCPUs (AMD EPYC).", "HSE06 single point (8 atoms, 108 k-points, spin-polarised): 19 s on 16 vCPUs (AMD EPYC).", "Together these used 14 vCPU-minutes."]}}